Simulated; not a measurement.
{"formula": "Cs3SmP2S8", "space_group": "P2_1/c", "property": "electric field gradients and quadrupole couplings", "method": {"name": "r²SCAN+rVV10", "program": "our DFT code", "known_error": "In our tests on 74 crystals, 83 quadrupole couplings of various elements lay typically 10% from the measured ones, and within 25% four times in five, though small ones can be far off."}, "notes": ["The gradients are for atoms at rest. Vzz is the tensor's principal value of largest size. A coupling is the size of eQVzz/h, for the isotope's tabulated quadrupole moment Q (Stone, IAEA, INDC(NDS)-0833, 2021). A site's number counts its element's sites in the structure's order.", "Any hyperfine field from the 4f moments of Sm is left out.", "The remaining notes are on the crystal's structure and ground state.", "Sm is calculated as trivalent, with its 4f electrons held in the core, so their moment and levels are left out. Its PAW file is pslibrary's, regenerated with an added f projector that was set by agreement with VASP.", "Sm's empty 4f level may really lie below the conduction band, and narrow the gap.", "The gap in r²SCAN+rVV10 is usually too narrow, unless a real 4f level lies inside it."], "caution": "Some of these results are doubtful; see the notes after them.", "structure": {"cell": {"a": 15.267, "b": 6.894, "c": 19.723, "beta": 130.1}, "sites": [["Cs", "4e", 0.055, 0.2455, 0.1047], ["Cs", "4e", 0.1573, 0.2391, 0.3786], ["Cs", "4e", 0.4207, 0.7457, 0.5242], ["Sm", "4e", 0.3508, 0.7329, 0.7278], ["P", "4e", 0.1894, 0.7421, 0.2741], ["P", "4e", 0.3448, 0.2266, 0.1265], ["S", "4e", 0.0875, 0.7469, 0.1389], ["S", "4e", 0.1128, 0.736, 0.327], ["S", "4e", 0.2383, 0.5089, 0.5684], ["S", "4e", 0.2493, 0.0279, 0.5906], ["S", "4e", 0.2897, 0.5126, 0.8138], ["S", "4e", 0.2943, 0.5063, 0.3116], ["S", "4e", 0.4437, 0.2503, 0.5908], ["S", "4e", 0.4557, 0.1675, 0.2601]], "relaxed_in": "r²SCAN+rVV10", "starting_structure": "a calculated one from the Materials Project"}, "values": {"sites": {"Cs1": {"Vzz_1e21_V_per_m2": -7.95, "asymmetry": 0.55, "isotope": "133Cs", "quadrupole_coupling_size_MHz": 0.659, "highest_NQR_line_MHz": 0.137}, "Cs2": {"Vzz_1e21_V_per_m2": 2.21, "asymmetry": 0.94, "isotope": "133Cs", "quadrupole_coupling_size_MHz": 0.184, "highest_NQR_line_MHz": 0.036}, "Cs3": {"Vzz_1e21_V_per_m2": 4.44, "asymmetry": 0.77, "isotope": "133Cs", "quadrupole_coupling_size_MHz": 0.368, "highest_NQR_line_MHz": 0.074}, "Sm": {"Vzz_1e21_V_per_m2": null}, "P1": {"Vzz_1e21_V_per_m2": -1.32, "asymmetry": 0.16}, "P2": {"Vzz_1e21_V_per_m2": 0.73, "asymmetry": 0.26}, "S1": {"Vzz_1e21_V_per_m2": 17.8, "asymmetry": 0.46, "Vzz_axis": "towards a neighbouring P", "isotope": "33S", "quadrupole_coupling_size_MHz": 29.9, "highest_NQR_line_MHz": 15.5}, "S2": {"Vzz_1e21_V_per_m2": 18.8, "asymmetry": 0.09, "Vzz_axis": "towards a neighbouring P", "isotope": "33S", "quadrupole_coupling_size_MHz": 31.5, "highest_NQR_line_MHz": 15.8}, "S3": {"Vzz_1e21_V_per_m2": 18.1, "asymmetry": 0.12, "Vzz_axis": "towards a neighbouring P", "isotope": "33S", "quadrupole_coupling_size_MHz": 30.3, "highest_NQR_line_MHz": 15.2}, "S4": {"Vzz_1e21_V_per_m2": 18.9, "asymmetry": 0.25, "Vzz_axis": "towards a neighbouring P", "isotope": "33S", "quadrupole_coupling_size_MHz": 31.7, "highest_NQR_line_MHz": 16.0}, "S5": {"Vzz_1e21_V_per_m2": 17.2, "asymmetry": 0.26, "Vzz_axis": "towards a neighbouring P", "isotope": "33S", "quadrupole_coupling_size_MHz": 28.9, "highest_NQR_line_MHz": 14.6}, "S6": {"Vzz_1e21_V_per_m2": 17.2, "asymmetry": 0.37, "Vzz_axis": "towards a neighbouring P", "isotope": "33S", "quadrupole_coupling_size_MHz": 28.9, "highest_NQR_line_MHz": 14.8}, "S7": {"Vzz_1e21_V_per_m2": 18.0, "asymmetry": 0.26, "Vzz_axis": "towards a neighbouring P", "isotope": "33S", "quadrupole_coupling_size_MHz": 30.2, "highest_NQR_line_MHz": 15.3}, "S8": {"Vzz_1e21_V_per_m2": 17.2, "asymmetry": 0.23, "Vzz_axis": "towards a neighbouring P", "isotope": "33S", "quadrupole_coupling_size_MHz": 28.8, "highest_NQR_line_MHz": 14.5}}}, "ground_state": {"method": "r²SCAN+rVV10", "program": "our DFT code", "energy_above_hull_meV_per_atom": 0, "magnetic_order_without_4f_moments": "none"}, "notes_on_the_results": {"notes": ["In 10²¹ V/m², Vzz comes out as −8.21 (asymmetry 0.28) at Sm. That isn't given as a value, since the 4f electrons are frozen as a round shell, which leaves out their own gradient.", "By Löwdin's projections, S2's p orbital along the axis of Vzz holds 1.18 electrons, and the two across it 1.70 each on average; S3's p orbital along the axis of Vzz holds 1.19 electrons, and the two across it 1.70 each on average; S4's p orbital along the axis of Vzz holds 1.18 electrons, and the two across it 1.71 each on average. These counts move charge from anions to cations, so they compare only between sites with like neighbours, and to about 0.03 electron. In our tests such counts followed large changes of a gradient, but not always those of about 10%.", "Where the asymmetry is near 1, Vzz's sign and axis say little."]}, "run_times": {"this_property": ["Our DFT code, r²SCAN+rVV10 single point with electric field gradients (56 atoms, 30 k-points): 61 s on 16 vCPUs (AMD EPYC).", "Our DFT code, r²SCAN+rVV10 single point (56 atoms, 30 k-points): 1.9 min on 16 vCPUs (AMD EPYC).", "Together these used 46 vCPU-minutes."]}}